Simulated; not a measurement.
{"subject": "Diffusion of one Pt adatom on Rh(111) under 3% of biaxial tension", "series": ["Adatoms on Rh(111) under 3% of biaxial tension, in which the adatom changes", "Pt adatoms on Rh(111), under strain, in which the biaxial strain changes"], "substrate": "The cell has Rh₆₄ and one adatom, in 11.01 × 11.01 Å at 60°, and is 22.1 Å high. It was cut from the fcc crystal (a = 3.780 Å in PBEsol), with close-packed rows along x, and its lowest 32 atoms are held. The clean slab was relaxed in each semilocal method, also from one random shake, which found nothing lower by over 0.02 eV. No other reconstruction was tried, whatever the real face does.", "method": {"PBEsol": "Plane-wave PAW in the DFT code, with a cutoff of 420 eV (the middle of a smooth one), 3 × 3 k-points centred on Γ, Gaussian smearing of 0.15 eV extrapolated to zero, and a dipole correction. Sites and saddles were run without spin, unless a test of each found a lower magnetic state. Each site and saddle is converged to 0.03 eV/Å on DFT's own forces, and each saddle's DFT curvature along its path is negative or nearly zero, unless a doubt says otherwise. Forces had an SCF tolerance of 1e-6 eV an atom, which is looser than the default. Each energy had the default, and the program's search for lower electronic states. In a magnetic slab that search keeps the order of the slab's moments.", "r²SCAN+rVV10": "Converged in the same way at its own lattice constant (+0.2%), with a cutoff of 570 eV. Its points began at PBEsol's, and it had no search of its own for other sites or paths.", "RPBE": "Converged in the same way at its own lattice constant (+1.9%), with a cutoff of 420 eV. Its points began at PBEsol's, and it had no search of its own for other sites or paths.", "search": "The learned potential PET-MAD-S v1.6.0, corrected to this case's 8 PBEsol points, proposed the structures. From 6 unlike places it found 2 sites and traced 1 path between sites, and 4 exchanges with one surface atom, of which DFT followed the lowest if it came within about 0.6 eV of the hops. Every energy here is DFT's, but which sites a saddle joins, and the stability of each point in other directions, rest on that corrected potential. An exchange that DFT didn't follow can still end far below the adatom's lowest site.", "left_out": "The energies have no zero-point or thermal part, and no spin–orbit coupling. The cell is neutral, and the surface has no defects but those named."}, "known_errors": ["No measurement on a strained, capped, alloyed or partly covered metal was compared. Against 87 measured barriers on flat faces, mostly of metals, r²SCAN+rVV10's median error is 26% (0.08 eV), more often too high than too low, which misses our mark of 20%. Between cases that share an adatom or a substrate and differ by over 0.1 eV, it has the right order in 169 of 186 pairs, with a mean error of 47% of the mean difference. The measurements have errors too, and those of different laboratories sometimes differ severalfold. On the 67 that all three have, the median errors are 25% in r²SCAN+rVV10, 26% in PBEsol and 19% in RPBE.", "Against 26 measured adsorption energies of metal atoms, nearly all on metals, r²SCAN+rVV10's median error is 26% (0.53 eV; always guessing the measured median gives 15%), and it binds too strongly in 21. That misses our mark of 10%.", "A harder search from other starts, begun on another potential, was made for 24 random cases of this sort. It changed none of 31 barriers by over 0.03 eV, and 2 more had a value in only one of the searches. Rearranged structures are only met by chance, and it met one over 0.1 eV below the usual search's lowest in 1 of those cases. In one its lowest site was 1.6 eV (20%) higher.", "In 15 random cases on flat metals, two more layers with a finer k-mesh and more vacuum changed barriers by a mean of 0.01 eV (2% of their mean size) and at most 0.03 eV, and adsorption energies by a mean of 0.04 eV (1% or less of their mean size) and at most 0.14 eV. In 1 case the larger cell gave no barrier. In one more the two cells' lowest sites were unlike structures, 2.8 eV apart.", "In 11 random cases on flat metals, a wider cell changed barriers by a mean of 0.01 eV (3% of their mean size) and at most 0.07 eV, and adsorption energies by a mean of 0.04 eV (1% of their mean size) and at most 0.11 eV. In one more the two cells' lowest sites were unlike structures, 1.1 eV apart."], "meanings": "An adsorption energy is from the clean slab and the free atom, and is negative where the atom binds. A barrier for hopping is the highest saddle on the lowest route that was found from the adatom's lowest site to a copy of it, less that site's energy. A structure counts as rearranged, and not as a site, if an atom of the slab has left its place, or if the adatom lies over 2 Å below where it would touch the slab from above (by covalent radii).", "doubts": ["Some of these results are doubtful; see the notes after them."], "energies_eV": {"barrier for hopping, in the easiest direction": {"PBEsol": 0.148, "r²SCAN+rVV10": 0.172, "RPBE": 0.144}, "adsorption energy": {"PBEsol": -5.258, "r²SCAN+rVV10": -4.94, "RPBE": -4.065}}, "agreement_between_methods": ["The barrier for hopping spans 0.028 eV among these 3 methods, or 18% of their mean size.", "The adsorption energy spans 1.193 eV among these 3 methods, or 25% of their mean size.", "They agree on the sign of each energy that more than one of them gives."], "rates_per_second": {"about": "At 25, 100, 250 and 400 °C, for crossing one copy of that saddle from the site that its barrier counts from, by transition-state theory with no tunnelling or recrossing. Every method takes PBEsol's prefactors, which treat the adatom alone, on a held slab, as a quantum harmonic oscillator. The prefactors haven't been checked against measurements, and an error of 0.1 eV in a barrier changes a rate 49-fold at 25 °C and 5.6-fold at 400 °C.", "hopping, in the easiest direction": {"prefactor": "1.8e12, 1.8e12, 1.8e12, 1.8e12 (from vibrations of 2.3, 2.3 and 3.9 THz at the site, and 2.8 and 4.1 THz across the saddle)", "note": "The barrier is under 3 kT from 400 °C in PBEsol, r²SCAN+rVV10 and RPBE. The motion is then no longer by separate hops, and the rate is only a scale.", "PBEsol": "5.7e9, 1.8e10, 6.8e10, 1.4e11", "r²SCAN+rVV10": "2.2e9, 8.6e9, 4.0e10, 9.3e10", "RPBE": "6.6e9, 2.0e10, 7.4e10, 1.5e11", "fastest_over_slowest": "3, 2.4, 1.9, 1.6"}}, "routes_in_PBEsol": {"barrier for hopping, in the easiest direction": "Routes of this height span the whole plane. On the corrected potential one of them has 2 moves, of 1.6 and 1.6 Å, and advances by (-2.8, 0.0) Å."}, "sites_and_saddles_in_PBEsol": {"lowest site": {"place": "an hcp hollow (above an atom of the second layer)", "nearest_neighbours_A": "3 Rh at 2.49", "height_over_the_clean_slab's_outermost_atom_A": 1.78, "most_displaced_atom_of_the_slab": "Rh, by 0.19 Å", "adatom's_Bader_charge_e": -0.23, "adatom's_Hirshfeld_moment_muB": 0.0, "change_in_the_work_function_eV": -0.14, "atoms_around_the_adatom_A": "Pt 0.00 0.00 0.00; Rh 0.00 -1.77 -1.75; Rh -1.54 0.89 -1.75; Rh 1.54 0.89 -1.75; Rh -2.75 -1.59 -1.77; Rh 2.75 -1.59 -1.77; Rh 0.00 3.18 -1.77; Rh 0.00 0.00 -3.85"}, "saddle of the hop": {"energy_over_the_lowest_site_eV": 0.148, "place": "a bridge", "nearest_neighbours_A": "2 Rh at 2.45, 1 Rh at 2.93", "height_over_the_clean_slab's_outermost_atom_A": 1.9, "most_displaced_atom_of_the_slab": "Rh, by 0.17 Å", "adatom's_Bader_charge_e": -0.24, "adatom's_Hirshfeld_moment_muB": 0.0, "change_in_the_work_function_eV": -0.15, "adatom's_rough_share_of_the_motion_along_the_path": 0.96, "atoms_around_the_adatom_A": "Pt 0.00 0.00 0.00; Rh -0.77 1.34 -1.90; Rh 0.78 -1.34 -1.90; Rh -1.97 -1.14 -1.85; Rh 2.03 1.17 -1.84; Rh 0.71 0.41 -4.00; Rh -0.67 -3.59 -1.89; Rh -3.45 1.21 -1.89; Rh 3.49 -1.19 -1.90; Rh 0.72 3.62 -1.90"}, "other site 1": {"energy_over_the_lowest_site_eV": 0.002, "place": "an fcc hollow (above no atom of the second layer)", "nearest_neighbours_A": "3 Rh at 2.53", "height_over_the_clean_slab's_outermost_atom_A": 1.96, "most_displaced_atom_of_the_slab": "Rh, by 0.07 Å", "adatom's_Bader_charge_e": -0.23, "adatom's_Hirshfeld_moment_muB": 0.0, "change_in_the_work_function_eV": -0.17, "atoms_around_the_adatom_A": "Pt 0.00 0.00 0.00; Rh -1.42 -0.82 -1.92; Rh 0.00 1.64 -1.92; Rh 1.43 -0.82 -1.92; Rh -2.76 1.59 -1.94; Rh 0.00 -3.19 -1.94; Rh 2.76 1.59 -1.94"}}, "clean_surface": {"work_function_eV": {"PBEsol": 5.21, "r²SCAN+rVV10": 5.06, "RPBE": 4.87}, "top_layer's_d_band_centre_from_the_Fermi_level_eV": {"PBEsol": {"Rh": -1.69}}, "largest_Hirshfeld_moment_of_an_atom_muB": {"PBEsol": 0.0, "r²SCAN+rVV10": 0.75, "RPBE": 0.0}}, "free_atom": {"moment_muB": {"PBEsol": 2.0, "r²SCAN+rVV10": 2.0, "RPBE": 2.0}, "has_fractional_occupations_in": ["PBEsol"]}, "notes_on_the_results": {"doubts": ["For the saddle of the hop, the program warned in RPBE that it couldn't rule out a lower magnetic state.", "The clean slab is magnetic in r²SCAN+rVV10 (up to 0.75 μB on an atom), but not in PBEsol and RPBE. That magnetism may be an error of the functional, which its values then carry."]}, "run_times": ["r²SCAN+rVV10 relaxation of a bulk metal in the DFT code (1 atoms): 9 s on 8 vCPUs (AMD EPYC).", "r²SCAN+rVV10 relaxation of a clean slab (64 atoms): 1,009 s on 16 vCPUs (AMD EPYC).", "PBEsol relaxation of a bulk metal in the DFT code (1 atoms): 8 s on 8 vCPUs (AMD EPYC).", "PBEsol relaxation of a clean slab, 2 runs (64 atoms): 43 to 320 s each on 16 vCPUs (AMD EPYC).", "search for sites and paths on the learned potential PET-MAD-S v1.6.0 (65 atoms): 142 s on 8 vCPUs (Intel Xeon).", "PBEsol single points that steer the search in the DFT code, 2 runs (65 atoms): 13 to 14 s each on one H100.", "search for sites and paths on the learned potential PET-MAD-S v1.6.0, corrected to the DFT points so far, 2 runs (65 atoms): 95 to 181 s each on 8 vCPUs (Intel Xeon).", "PBEsol points that settle a minimum, and its search for lower states, in the DFT code, 2 runs (65 atoms): 28 to 37 s each on one H100.", "PBEsol points that settle a saddle, and its search for lower states, in the DFT code (65 atoms): 35 s on one H100.", "PBEsol single point of a clean slab, with the search for lower states, in the DFT code (64 atoms): 459 s on 16 vCPUs (Intel Xeon).", "PBEsol states of a free atom in the DFT code (1 atoms): 16 s on 8 vCPUs (AMD EPYC).", "PBEsol single points for the adatom's vibrations in the DFT code, 2 runs (65 atoms): 18 to 19 s each on one H100.", "r²SCAN+rVV10 single point of a clean slab, with the search for lower states, in the DFT code (64 atoms): 1,164 s on 16 vCPUs (AMD EPYC 9755).", "r²SCAN+rVV10 states of a free atom in the DFT code (1 atoms): 323 s on 8 vCPUs (AMD EPYC).", "r²SCAN+rVV10 points that settle a minimum, and its search for lower states, in the DFT code, 2 runs (65 atoms): 52 to 61 s each on one H100.", "r²SCAN+rVV10 points that settle a saddle, and its search for lower states, in the DFT code (65 atoms): 55 s on one H100.", "RPBE relaxation of a bulk metal in the DFT code (1 atoms): 8 s on 8 vCPUs (AMD EPYC).", "RPBE relaxation of a clean slab, 2 runs (64 atoms): 197 to 664 s each on 16 vCPUs (AMD EPYC, Intel Xeon).", "RPBE single point of a clean slab, with the search for lower states, in the DFT code (64 atoms): 1,403 s on 16 vCPUs (Intel Xeon).", "RPBE states of a free atom in the DFT code (1 atoms): 24 s on 8 vCPUs (AMD EPYC).", "RPBE points that settle a minimum, and its search for lower states, in the DFT code, 2 runs (65 atoms): 38 to 54 s each on one H100.", "RPBE points that settle a saddle, and its search for lower states, in the DFT code (65 atoms): 73 s on one H100."]}